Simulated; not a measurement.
{"formula": "CaBi2O5", "space_group": "Pbca", "property": "dielectric response", "method": {"name": "r²SCAN perturbation theory, at 0 K", "program": "dft", "known_error": "In our tests of r²SCAN on salts of Pb or Bi, without spin–orbit coupling, the static permittivity was typically 17% from the measured one and up to 68% (12 crystals), and no electronic permittivity under 10 was compared with a measurement."}, "notes": ["The indices and the reflectance, at normal incidence, hold well below the gap and above the vibrations, and the polarisability is by Clausius and Mossotti's relation. A single permittivity is a mean over directions, and the single index and the reflectance follow from the mean electronic permittivity. The principal indices are listed lowest first, and the birefringence is their spread.", "Tensors have x along a and y in the plane of a and b, and a Born tensor is that of the atom at its site's listed position, with a row for each direction of the field. An element's sites are numbered in the structure's order.", "The listed frequencies are harmonic, at Γ and transverse, with each degenerate set given once. Stability away from Γ wasn't calculated."], "caution": "Some of these results are doubtful; see the notes after them.", "structure": {"cell": {"a": 5.641, "b": 16.486, "c": 10.571}, "sites": [["Ca", "8c", 0.0061, 0.0918, 0.1449], ["Bi", "8c", 0.0255, 0.7606, 0.147], ["Bi", "8c", 0.0543, 0.5613, 0.8767], ["O", "8c", 0.0915, 0.1707, 0.6915], ["O", "8c", 0.219, 0.0049, 0.7309], ["O", "8c", 0.1579, 0.0544, 0.4594], ["O", "8c", 0.2516, 0.6851, 0.2688], ["O", "8c", 0.3192, 0.6258, 0.9592]], "relaxed_in": "r²SCAN", "starting_structure": "a calculated one from the Materials Project"}, "values": {"static_permittivity": 16.9, "electronic_permittivity": 5.03, "ionic_permittivity": 11.8, "refractive_index": 2.24, "principal_refractive_indices": [2.192, 2.232, 2.301], "birefringence": 0.109, "reflectance_below_the_gap": 0.147, "electronic_polarisability_Å3_per_formula_unit": 16.8, "static_permittivity_tensor": [[22.7, 0, 0], [0, 15.1, 0], [0, 0, 12.8]], "electronic_permittivity_tensor": [[5.29, 0, 0], [0, 4.98, 0], [0, 0, 4.8]], "born_charges_e": [{"site": "Ca", "mean": 2.6, "tensor": [[2.61, 0.22, -0.21], [0.04, 2.81, 0.39], [-0.06, -0.02, 2.39]]}, {"site": "Bi1", "mean": 3.8, "tensor": [[4.78, -0.4, 0.63], [-0.28, 3.48, 0.06], [-0.03, -0.36, 3.15]]}, {"site": "Bi2", "mean": 4.87, "tensor": [[4.8, -0.28, 0], [0.21, 4.55, -0.69], [-0.06, -0.49, 5.28]]}, {"site": "O1", "mean": -2.17, "tensor": [[-2.41, -0.59, 0.23], [-0.29, -2.13, -0.74], [0.11, -0.65, -1.96]]}, {"site": "O2", "mean": -2.26, "tensor": [[-2.61, -0.08, -0.85], [0.05, -1.9, -0.16], [-0.8, -0.01, -2.26]]}, {"site": "O3", "mean": -2.31, "tensor": [[-1.95, -0.1, 0.52], [-0.08, -2.25, -0.64], [0.63, -0.72, -2.72]]}, {"site": "O4", "mean": -2.48, "tensor": [[-3.05, -0.12, -1.29], [-0.24, -2.54, 0.26], [-0.45, 0.28, -1.84]]}, {"site": "O5", "mean": -2.07, "tensor": [[-2.16, -0.56, -0.38], [-0.59, -2.02, -0.23], [0.06, 0.28, -2.02]]}], "infrared_active_frequencies_cm-1": [42, 49, 60, 67, 73, 79, 93, 95, 98, 111, 116, 121, 127, 135, 135, 149, 150, 153, 177, 181, 186, 196, 200, 200, 212, 218, 226, 228, 236, 241, 255, 257, 263, 264, 267, 276, 276, 308, 318, 320, 331, 345, 346, 362, 372, 385, 397, 397, 405, 421, 426, 429, 431, 441, 445, 460, 473, 510, 512, 515, 539, 546, 571, 583, 588, 598, 607, 627, 631], "permittivity_that_each_adds": [0.14, 0.16, 0.0, 1.78, 0.01, 0.03, 0.05, 0.28, 0.06, 0.02, 0.39, 0.94, 0.0, 0.0, 0.22, 0.04, 0.52, 0.01, 0.02, 0.12, 0.43, 0.05, 0.0, 0.02, 0.4, 0.0, 0.01, 0.13, 0.01, 0.43, 0.0, 0.2, 0.01, 0.23, 0.08, 0.44, 0.62, 0.28, 0.54, 0.13, 0.23, 0.11, 0.4, 0.06, 0.18, 0.73, 0.01, 0.03, 0.04, 0.33, 0.0, 0.06, 0.01, 0.12, 0.17, 0.13, 0.03, 0.01, 0.0, 0.05, 0.05, 0.13, 0.02, 0.02, 0.1, 0.0, 0.0, 0.01, 0.01], "other_optical_frequencies_cm-1": [33, 42, 48, 49, 52, 52, 62, 65, 66, 70, 74, 79, 85, 91, 97, 98, 98, 100, 105, 108, 113, 117, 117, 122, 125, 126, 126, 127, 137, 146, 151, 156, 161, 161, 173, 178, 179, 183, 184, 190, 198, 201, 205, 206, 214, 221, 223, 231, 231, 233, 239, 241, 242, 242, 243, 245, 252, 255, 264, 265, 270, 274, 278, 283, 299, 305, 312, 315, 323, 337, 338, 338, 341, 341, 357, 359, 359, 372, 377, 384, 386, 387, 398, 399, 401, 406, 409, 412, 418, 420, 425, 425, 441, 450, 465, 475, 480, 486, 497, 500, 507, 515, 521, 551, 552, 559, 563, 569, 582, 585, 597, 598, 599, 599, 603, 610, 613, 618, 623, 623], "highest_polar_longitudinal_frequency_cm-1": 637}, "ground_state": {"method": "r²SCAN", "program": "dft", "energy_above_hull_meV_per_atom": 8, "magnetic_order": "none"}, "notes_on_the_results": {"notes": ["The k-mesh may be coarse for the vibrations. It wasn't refined further, since a small error in their forces would change the static permittivity by under 4%.", "The least direct gap is only 1.03 eV in r²SCAN, whose gaps are usually too narrow, and spin–orbit coupling is left out, so the electronic permittivity and the figures that follow from it may be far off.", "Of the 11.8 that the ions add to the mean permittivity, 1.78 comes from the vibration at 67 cm⁻¹ (kinetic energy 82% Bi and 15% O). The lowest vibration that adds 0.1 or more is at 42 cm⁻¹ (78% Bi and 19% O), and adds 0.14. The polar vibrations' mean frequency, weighted by what each adds and taken over inverse squares, is 121 cm⁻¹.", "The lowest optical vibration's kinetic energy is 78% Bi and 17% O, and the highest one's 94% O.", "The structure's symmetry forbids piezoelectricity.", "The remaining notes are on the crystal's structure and ground state.", "The crystal's relaxation moved far from the starting structure.", "At its size, the gap in r²SCAN is typically 20 to 40% too narrow, by our tests, and can be under half the real one."]}, "run_times": {"this_property": ["r²SCAN DFPT Γ-point phonons, permittivity and Born charges with their ground state (64 atoms, 30 k-points, further k-points of its own for the field's response): 22 s on one H100 GPU."]}}